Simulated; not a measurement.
{"formula": "CsReF8", "space_group": "P4/nmm", "property": "Seebeck coefficient against doping and temperature", "of": {"carriers": "holes"}, "method": {"name": "Boltzmann equation at a constant relaxation time, on HSE06's bands with spin–orbit coupling", "program": "The DFT code and BoltzTraP2 26.3.1", "known_error": "In our only tests with gaps over 1 eV in r²SCAN, on three oxides and TiCoSb, whose gaps reach 2.2 eV, it fell short of all 14 measured coefficients, typically by a third. Our tests had bands that were fitted to HSE06's levels at fewer k-points."}, "notes": ["Each mass is that of one parabolic band with as many holes and the same conductivity or Seebeck coefficient.", "The values without an axis are for grains of all orientations side by side.", "While one sign of carrier conducts, the coefficient depends on how the relaxation time changes with energy, and not on its length. The second set of values has scattering in proportion to the density of states, which in doped crystals missed measurements by more, nearly always falling short, and sometimes had the wrong sign.", "Doping only moves the Fermi level in the static crystal's bands, which is crude at 10²¹ per cm³. Phonon drag and polarons are left out, and whether the crystal can be so doped or so heated isn't calculated.", "The remaining notes are on the crystal's structure and ground state.", "The gap of a halide in r²SCAN is typically 25 to 35% too narrow, by our tests."], "caution": "Some of these results are doubtful; see the notes after them.", "values": {"net_doping_per_cm3": [1e+18, 1e+19, 1e+20, 1e+21], "seebeck_coefficient_microvolt_per_K": {"300 K": [844, 646, 447, 244], "600 K": [838, 640, 441, 237], "900 K": [852, 654, 455, 253]}, "seebeck_coefficient_with_scattering_by_density_of_states_microvolt_per_K": {"300 K": [888, 689, 490, 287], "600 K": [863, 665, 466, 262], "900 K": [869, 670, 471, 269]}, "seebeck_coefficient_by_axis_microvolt_per_K": {"a": {"300 K": [845, 646, 448, 244], "600 K": [837, 638, 439, 235], "900 K": [840, 642, 443, 240]}, "c": {"300 K": [843, 644, 446, 242], "600 K": [842, 643, 444, 241], "900 K": [881, 683, 484, 286]}}, "conductivity_over_relaxation_time_1e18_per_ohm_m_s": {"300 K": [0.00042, 0.0042, 0.041, 0.4], "600 K": [0.00028, 0.0027, 0.027, 0.26], "900 K": [0.00021, 0.0021, 0.021, 0.2]}, "conductivity_over_relaxation_time_by_axis_1e18_per_ohm_m_s": {"a": {"300 K": [0.00046, 0.0046, 0.046, 0.44], "600 K": [0.0003, 0.003, 0.03, 0.29], "900 K": [0.00022, 0.0022, 0.022, 0.21]}, "c": {"300 K": [0.00033, 0.0033, 0.033, 0.32], "600 K": [0.00022, 0.0022, 0.022, 0.21], "900 K": [0.00018, 0.0018, 0.018, 0.17]}}, "fermi_level_below_the_valence_band_top_eV": {"300 K": [-0.23, -0.17, -0.11, -0.05], "600 K": [-0.47, -0.35, -0.23, -0.11], "900 K": [-0.71, -0.53, -0.36, -0.17]}, "conductivity_mass_in_electron_masses": {"300 K": [68, 68, 68, 70], "600 K": [100, 100, 100, 110], "900 K": [130, 130, 140, 140]}, "seebeck_mass_in_electron_masses": {"300 K": [15, 15, 15, 14], "600 K": [7.2, 7.2, 7.2, 6.6], "900 K": [5.4, 5.4, 5.3, 5.0]}, "highest_power_factor_over_relaxation_time_1e10_W_per_m_K2_s": {"300 K": 2.4, "600 K": 1.5, "900 K": 1.3}, "doping_at_that_power_factor_per_cm3": {"300 K": 1e+21, "600 K": 1e+21, "900 K": 1e+21}, "seebeck_coefficient_at_that_power_factor_microvolt_per_K": {"300 K": 244, "600 K": 237, "900 K": 253}, "gap_of_these_bands_eV": 3.69}, "structure": {"origin_choice": 2, "cell": {"a": 7.871, "c": 5.106}, "sites": [["Cs", "2a", 0.75, 0.25, 0], ["Re", "2c", 0.25, 0.25, 0.3856], ["F", "8i", 0.25, 0.0467, 0.583], ["F", "8j", 0.1068, 0.1068, 0.1816]], "relaxed_in": "r²SCAN", "starting_structure": "a calculated one from the Materials Project"}, "ground_state": {"method": "r²SCAN", "program": "dft", "energy_above_hull_meV_per_atom": 0, "magnetic_order": "none"}, "notes_on_the_results": {"notes": ["The holes are so heavy that they may hop rather than move in bands, which the calculation assumes.", "HSE06's levels were calculated at every k-point. A rough fit to them, from r²SCAN's bands, served only to choose the first of those k-points.", "The bands have a gap of 3.69 eV, against a gap of 2.25 eV in r²SCAN with spin–orbit coupling.", "Within 0.3 eV of their top, the valence bands have maxima at Z (one valley), at M (one valley, 0.01 eV lower) and at Γ (one valley, 0.28 eV lower). Valleys with a barrier of under 15 meV between them count as one. Where two bands cross, the interpolation can make the crossing look like a valley.", "The sums count the calculated bands' states within 1.2 eV of the band edges, with BoltzTraP2's limit on the Fermi function's argument (fd._FD_XMAX) set to 60. For the second set, our script finds the mean squared velocity at each energy in bins of 0.005 meV, on up to eight randomly shifted k-meshes.", "BoltzTraP2 interpolated the bands from 24 k-points that symmetry leaves distinct, and misses further points near the edges by about 1 meV. As a check, the sums were repeated with those further points in the interpolation, with other random shifts. That changes the given tables of Seebeck coefficients and conductivities by 3% or less, with a coefficient's size taken as at least 86 μV/K and at most 500.", "The highest power factor is sought among the dopings of 10¹⁷ to 10²¹ per cm³ that give the coefficient the carriers' own sign, and leave the Fermi level within 0.5 eV of the gap. At 300, 600 and 900 K it is still rising at one of those limits."]}, "run_times": {"this_property": ["r²SCAN+SOC single point with band energies, 4 runs (20 atoms, 45 k-points): from 12 s (bands at 4 k-points) to 33 s (bands at 24 k-points) on 16 vCPUs (Intel Xeon), summing to 94 s.", "Gaussian-process model of a hybrid's correction to the bands, 3 runs: 1 s each on 4 vCPUs (AMD EPYC), summing to 3 s.", "HSE06+SOC single point with band energies, 2 runs (20 atoms, 16 k-points, light settings): 2.4 min (bands at 8 k-points) and 2.5 min (bands at 9 k-points) on 32 vCPUs (Intel Xeon).", "HSE06+SOC single point with band energies (20 atoms, 16 k-points, bands at 64 k-points, light settings): 9.8 min on 32 vCPUs (Intel Xeon).", "BoltzTraP2, band interpolation and Boltzmann transport, 2 runs (20 atoms, 20 bands): 19 s (64 irreducible k-points) and 21 s (24 irreducible k-points) on 4 vCPUs (AMD EPYC).", "BoltzTraP2, band interpolation and search for valleys (20 atoms, 20 bands, 24 irreducible k-points): 3 s on 4 vCPUs (AMD EPYC).", "Together these used 8.3 vCPU-hours."]}}